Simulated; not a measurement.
{"formula": "CaH2P4O12", "space_group": "P2_1/c", "property": "phonon spectrum", "method": {"name": "harmonic phonons by finite displacements in r²SCAN", "program": "The DFT code for the forces and phonopy 4.13 for the interpolation, with our own scripts for the force constants and sums", "known_error": "In our tests of r²SCAN on insulators without moments, the highest optical frequency at Γ, without any longitudinal shift, was typically 1.3% from the measured one (91 crystals) and the entropy at 298 K 1.2% (62), with nine in ten within about 6 and 4%, but one soft polar mode was 30% too low."}, "notes": ["The force constants are from frozen waves at 8 distinct wavevectors, on a superlattice that is at least 11 Å across.", "The LO–TO splitting is from Born charges and ε∞ found by perturbation theory with r²SCAN.", "The optical frequencies at Γ are without the shift of the longitudinal modes.", "The sums over the modes are given whether or not the crystal survives to each temperature, and leave out anharmonicity and thermal expansion.", "An instability between the calculated wavevectors could be missed, as could a weak one to a uniform strain.", "The Debye temperature is that of a Debye spectrum with the same mean frequency, and can lie far from the usual one, which rests on the sound waves.", "The dispersion's lines are in the reciprocal axes of the conventional cell, and run from Γ up to the wave that doubles the primitive cell. A point with * is interpolated, which is least sure for the lowest branches, and can make a real mode imaginary. At ζ = 0 the longitudinal modes have their shift for that direction. Only the lowest and the highest modes are listed, and … stands for the rest.", "Wavevectors q are in the reciprocal axes of the conventional cell.", "The remaining notes are on the crystal's structure and ground state.", "The gap in r²SCAN is typically 20 to 30% too narrow, by our tests."], "values": {"has_imaginary_modes": false, "highest_frequency_cm-1": 2892, "optical_frequencies_at_gamma_cm-1": [71, 72, 73, 74, 78, 100, 103, 104, 107, 115, 122, 130, 131, 139, 140, 148, 158, 163, 174, 177, 180, 188, 192, 207, 227, 228, 248, 248, 267, 270, 279, 284, 285, 287, 306, 331, 337, 337, 338, 349, 356, 359, 364, 366, 367, 372, 377, 409, 409, 412, 423, 463, 467, 472, 482, 486, 490, 496, 510, 517, 519, 542, 552, 561, 565, 582, 591, 663, 669, 717, 726, 736, 759, 777, 779, 899, 902, 917, 919, 920, 926, 968, 988, 1010, 1012, 1027, 1027, 1036, 1044, 1050, 1051, 1110, 1113, 1121, 1131, 1136, 1141, 1148, 1150, 1274, 1283, 1285, 1286, 1290, 1292, 1311, 1363, 2782, 2795, 2816, 2867], "highest_longitudinal_frequency_at_gamma_cm-1": 2892, "frequencies_at_zone_boundary_cm-1": {"q = (1/2, 0, 0)": [43, 60, 60, 60, 68, 75, 81, 83, 85, 85, 95, 113, 118, 122, 122, 139, 140, 142, 148, 149, 160, 164, 166, 188, 196, 209, 216, 219, 247, 248, 257, 263, 267, 275, 282, 286, 292, 294, 326, 332, 335, 337, 352, 353, 359, 361, 372, 374, 374, 377, 412, 416, 417, 418, 455, 467, 471, 473, 474, 477, 501, 516, 521, 530, 543, 556, 571, 574, 580, 595, 656, 667, 715, 726, 742, 754, 775, 779, 898, 901, 909, 918, 922, 923, 961, 990, 1002, 1014, 1028, 1032, 1037, 1047, 1048, 1100, 1111, 1121, 1138, 1139, 1142, 1155, 1156, 1170, 1279, 1282, 1283, 1285, 1300, 1305, 1314, 1325, 2797, 2798, 2805, 2816], "q = (1/2, 0, 1/2)": [44, 44, 65, 65, 78, 78, 88, 88, 92, 92, 118, 118, 123, 123, 136, 136, 141, 141, 149, 149, 165, 165, 192, 192, 202, 202, 208, 208, 235, 235, 258, 258, 260, 260, 272, 272, 289, 289, 317, 317, 331, 331, 347, 347, 361, 361, 392, 392, 398, 398, 408, 408, 417, 417, 460, 460, 464, 464, 484, 484, 499, 499, 547, 547, 550, 550, 567, 567, 581, 581, 678, 678, 691, 691, 765, 765, 774, 774, 909, 909, 920, 920, 932, 932, 950, 950, 1014, 1014, 1032, 1032, 1038, 1038, 1087, 1087, 1118, 1118, 1133, 1133, 1146, 1146, 1156, 1156, 1280, 1280, 1283, 1283, 1306, 1306, 1318, 1318, 2800, 2800, 2808, 2808], "q = (1/2, 1/2, 1/2)": [45, 45, 64, 64, 74, 74, 87, 87, 101, 101, 114, 114, 120, 120, 133, 133, 136, 136, 166, 166, 167, 167, 191, 191, 194, 194, 205, 205, 230, 230, 258, 258, 266, 266, 275, 275, 288, 288, 319, 319, 331, 331, 351, 351, 353, 353, 389, 389, 401, 401, 412, 412, 413, 413, 460, 460, 466, 466, 488, 488, 495, 495, 548, 548, 549, 549, 572, 572, 575, 575, 680, 680, 690, 690, 768, 768, 772, 772, 909, 909, 919, 919, 938, 938, 940, 940, 1029, 1029, 1036, 1036, 1036, 1036, 1068, 1068, 1118, 1118, 1131, 1131, 1151, 1151, 1152, 1152, 1285, 1285, 1295, 1295, 1297, 1297, 1317, 1317, 2802, 2802, 2811, 2811], "q = (0, 1/2, 0)": [47, 47, 51, 51, 70, 70, 84, 84, 92, 92, 105, 105, 116, 116, 130, 130, 145, 145, 152, 152, 157, 157, 182, 182, 198, 198, 211, 211, 238, 238, 258, 258, 282, 282, 286, 286, 306, 306, 337, 337, 344, 344, 346, 346, 360, 360, 368, 368, 375, 375, 403, 403, 425, 425, 468, 468, 479, 479, 492, 492, 502, 502, 520, 520, 547, 547, 563, 563, 586, 586, 666, 666, 728, 728, 748, 748, 779, 779, 901, 901, 918, 918, 924, 924, 982, 982, 1019, 1019, 1026, 1026, 1036, 1036, 1049, 1049, 1117, 1117, 1126, 1126, 1138, 1138, 1150, 1150, 1278, 1278, 1289, 1289, 1300, 1300, 1364, 1364, 2798, 2798, 2880, 2880], "q = (0, 0, 1/2)": [49, 49, 56, 56, 85, 85, 95, 95, 99, 99, 111, 111, 115, 115, 132, 132, 141, 141, 143, 143, 162, 162, 194, 194, 205, 205, 212, 212, 241, 241, 244, 244, 266, 266, 282, 282, 283, 283, 319, 319, 331, 331, 347, 347, 362, 362, 390, 390, 394, 394, 410, 410, 417, 417, 467, 467, 472, 472, 494, 494, 524, 524, 542, 542, 546, 546, 568, 568, 580, 580, 679, 679, 696, 696, 762, 762, 778, 778, 914, 914, 919, 919, 941, 941, 999, 999, 1016, 1016, 1032, 1032, 1040, 1040, 1050, 1050, 1110, 1110, 1128, 1128, 1138, 1138, 1150, 1150, 1279, 1279, 1287, 1287, 1292, 1292, 1343, 1343, 2785, 2785, 2853, 2853], "q = (1/2, 1/2, 0)": [52, 52, 60, 60, 70, 70, 88, 88, 97, 97, 103, 103, 110, 110, 129, 129, 136, 136, 155, 155, 171, 171, 176, 176, 201, 201, 206, 206, 253, 253, 257, 257, 274, 274, 279, 279, 294, 294, 330, 330, 346, 346, 348, 348, 355, 355, 372, 372, 374, 374, 410, 410, 422, 422, 467, 467, 469, 469, 474, 474, 516, 516, 519, 519, 549, 549, 572, 572, 587, 587, 661, 661, 722, 722, 746, 746, 778, 778, 900, 900, 913, 913, 923, 923, 972, 972, 1016, 1016, 1026, 1026, 1044, 1044, 1074, 1074, 1114, 1114, 1134, 1134, 1146, 1146, 1160, 1160, 1281, 1281, 1293, 1293, 1305, 1305, 1316, 1316, 2799, 2799, 2816, 2816], "q = (0, 1/2, 1/2)": [56, 56, 59, 59, 69, 69, 93, 93, 96, 96, 109, 109, 117, 117, 132, 132, 141, 141, 162, 162, 168, 168, 188, 188, 203, 203, 208, 208, 239, 239, 242, 242, 274, 274, 278, 278, 285, 285, 322, 322, 328, 328, 352, 352, 354, 354, 391, 391, 393, 393, 409, 409, 418, 418, 469, 469, 472, 472, 492, 492, 524, 524, 542, 542, 543, 543, 570, 570, 577, 577, 679, 679, 694, 694, 766, 766, 776, 776, 916, 916, 918, 918, 955, 955, 956, 956, 1023, 1023, 1031, 1031, 1040, 1040, 1042, 1042, 1115, 1115, 1128, 1128, 1137, 1137, 1151, 1151, 1279, 1279, 1286, 1286, 1310, 1310, 1343, 1343, 2802, 2802, 2851, 2851]}, "dispersion_cm-1": {"(ζ, 0, 0)": {"ζ = 0": [0, 0, 0, 71, 72, 73, 74, 78, 100, 103, 104, 107, 115, 122, 130, 131, 139, "…", 1363, 2782, 2795, 2816, 2867], "ζ = 1/4*": [44, 48, 50, 60, 66, 66, 75, 80, 95, 101, 104, 109, 113, 114, 127, "…", 1348, 2786, 2795, 2811, 2845], "ζ = 1/2": [43, 60, 60, 61, 68, 75, 81, 83, 85, 85, 95, 113, 118, 122, 122, "…", 1325, 2797, 2798, 2805, 2816]}, "(0, ζ, 0)": {"ζ = 0": [0, 0, 0, 71, 72, 73, 74, 80, 101, 103, 104, 107, 115, 123, 130, 131, 139, "…", 1363, 2782, 2816, 2866, 2892], "ζ = 1/4*": [26, 28, 45, 65, 68, 71, 79, 81, 94, 97, 101, 111, 118, 124, 125, "…", 1363, 2787, 2810, 2871, 2889], "ζ = 1/2": [47, 47, 51, 51, 70, 70, 84, 84, 92, 92, 105, 105, 116, 116, 130, 130, 145, 145, 152, 152, 157, 157, 182, 182, 198, 198, 211, 211, 238, 238, "…", 1289, 1289, 1300, 1300, 1364, 1364, 2798, 2798, 2880, 2880]}, "(0, 0, ζ)": {"ζ = 0": [0, 0, 0, 71, 72, 73, 74, 78, 100, 104, 105, 107, 115, 122, 130, 131, 139, "…", 1363, 2782, 2795, 2816, 2891], "ζ = 1/4*": [29, 31, 56, 61, 69, 80, 81, 93, 100, 102, 109, 113, 117, 121, 126, "…", 1357, 2782, 2790, 2828, 2879], "ζ = 1/2": [49, 49, 56, 56, 85, 85, 95, 95, 99, 99, 111, 111, 115, 115, 132, 132, 141, 141, 143, 143, 162, 162, 194, 194, 205, 205, 212, 212, 241, 241, "…", 1287, 1287, 1292, 1292, 1343, 1343, 2785, 2785, 2853, 2853]}}, "density_of_states": {"bin_width_cm-1": 200, "percent_of_modes": [22, 22, 18, 7, 7, 14, 7, 0, 0, 0, 0, 0, 0, 1, 2]}, "mean_frequency_cm-1": 639, "mean_frequency_by_element_cm-1": {"Ca": 225, "H": 1540, "P": 636, "O": 524}, "debye_temperature_of_the_mean_frequency_K": 1225, "widest_gap_cm-1": 1418, "branch_groups": [{"branches": 54, "range_cm-1": [0, 428], "kinetic_energy_percent": {"O": 73, "P": 15, "Ca": 11}}, {"branches": 16, "range_cm-1": [454, 595], "kinetic_energy_percent": {"O": 69, "P": 29}}, {"branches": 4, "range_cm-1": [656, 728], "kinetic_energy_percent": {"O": 57, "P": 40}}, {"branches": 4, "range_cm-1": [736, 786], "kinetic_energy_percent": {"P": 57, "O": 40}}, {"branches": 16, "range_cm-1": [898, 1100], "kinetic_energy_percent": {"O": 57, "H": 28, "P": 15}}, {"branches": 8, "range_cm-1": [1109, 1183], "kinetic_energy_percent": {"O": 47, "H": 36, "P": 17}}, {"branches": 8, "range_cm-1": [1274, 1364], "kinetic_energy_percent": {"O": 55, "P": 42}}, {"branches": 4, "range_cm-1": [2782, 2892], "kinetic_energy_percent": {"H": 92}}], "zero_point_energy_meV_per_atom": 118.8, "vibrational_free_energy_meV_per_atom": {"50 K": 119, "100 K": 117, "200 K": 110, "298 K": 97, "600 K": 29, "1000 K": -108}, "vibrational_entropy_J_per_K_mol_atoms": {"50 K": 1.4, "100 K": 4.3, "200 K": 10.1, "298 K": 15.1, "600 K": 27.2, "1000 K": 38.2}, "isochoric_heat_capacity_J_per_K_mol_atoms": {"50 K": 2.6, "100 K": 6.0, "200 K": 11.0, "298 K": 14.4, "600 K": 20.0, "1000 K": 22.6}, "isochoric_specific_heat_at_298_K_J_per_g_K": 0.763, "mean_on_site_force_constant_N_per_m": {"Ca": 143, "H": 186, "P": 1048, "O": 413}, "rms_displacement_along_one_axis_at_298_K_Å": {"Ca": 0.098, "H": 0.165, "P": 0.099, "O": 0.128}, "rms_displacement_along_one_axis_at_0_K_Å": {"Ca": 0.049, "H": 0.127, "P": 0.046, "O": 0.065}, "rms_displacement_by_axis_at_298_K_Å": {"Ca": {"a": 0.104, "b": 0.091, "c": 0.098}, "H": {"a": 0.174, "b": 0.154, "c": 0.166}, "P": {"a": 0.108, "b": 0.099, "c": 0.091}, "O": {"a": 0.134, "b": 0.121, "c": 0.128}}}, "structure": {"cell": {"a": 5.71, "b": 9.687, "c": 8.859, "beta": 92.49}, "sites": [["Ca", "2a", 0, 0, 0], ["H", "4e", 0.1937, 0.0434, 0.331], ["P", "4e", 0.288, 0.7126, 0.8022], ["P", "4e", 0.3862, 0.2222, 0.4382], ["O", "4e", 0.1385, 0.6931, 0.3858], ["O", "4e", 0.1776, 0.1286, 0.396], ["O", "4e", 0.1883, 0.5859, 0.7274], ["O", "4e", 0.3276, 0.1314, 0.9565], ["O", "4e", 0.4217, 0.6949, 0.1824], ["O", "4e", 0.4998, 0.6549, 0.9121]], "relaxed_in": "r²SCAN", "starting_structure": "a measured one from the Crystallography Open Database"}, "ground_state": {"method": "r²SCAN", "program": "dft", "energy_above_hull_meV_per_atom": 0, "magnetic_order": "none"}, "notes_on_the_results": {"notes": ["The zone's boundary is listed only where a wave doubles the cell. The softest mode there has 69% of its kinetic energy on O and 27% on P. O moves furthest."]}, "run_times": {"this_property": ["r²SCAN single point, 270 runs: from 8 s (38 atoms, 32 k-points) to 45 s (76 atoms, 16 k-points) on 16 vCPUs, summing to 91 min.", "r²SCAN DFPT permittivity and Born charges with their ground state (38 atoms, 24 k-points, further k-points of its own for the field's response): 27 s on 16 vCPUs (Intel Xeon).", "phonopy, phonon spectrum and thermal properties from given force constants (38 atoms): 12 s on 4 vCPUs (AMD EPYC).", "phonopy, phonon density of states from given force constants (38 atoms): 4 s on 4 vCPUs (AMD EPYC).", "phonopy, phonon dispersion from given force constants (38 atoms): 2 s on 4 vCPUs (AMD EPYC).", "Together these used 24 vCPU-hours."]}}